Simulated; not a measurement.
{"formula": "Y3IrSn3", "space_group": "C2/m", "property": "plasma frequency and Fermi velocity", "method": {"name": "r²SCAN", "program": "The DFT code and BoltzTraP2 26.3.1", "known_error": "In our tests on 28 metals, its plasma frequencies missed the measured ones by 13% in the median and were mostly too high, most of all in the magnets Fe and FeSn, at 1.7 and 2.6 times the measured."}, "notes": ["BoltzTraP2 interpolated the bands from 1256 irreducible k-points. The sums over the Fermi surface are at 300 K, without spin–orbit coupling. The plasma frequency is Drude's, unscreened. All electrons are taken to have one mean free path λ, which isn't calculated. Correlations that make electrons heavier are left out."], "values": {"plasma_frequency_eV": 2.47, "rms_fermi_velocity_1e5_m_per_s": 3.07, "resistivity_times_mean_free_path_1e-16_ohm_m2": 27.3, "lowest_plasma_frequency_eV": 1.9, "highest_plasma_frequency_eV": 2.76, "resistivity_times_mean_free_path_along_best_axis_1e-16_ohm_m2": 20.3, "resistivity_times_mean_free_path_along_worst_axis_1e-16_ohm_m2": 43.8}, "structure": {"cell": {"a": 11.084, "b": 4.475, "c": 14.956, "beta": 109.23}, "sites": [["Y", "4i", 0.02, 0, 0.3802], ["Y", "4i", 0.0994, 0, 0.9226], ["Y", "4i", 0.2368, 0, 0.2423], ["Ir", "4i", 0.2554, 0, 0.618], ["Sn", "4i", 0.3514, 0, 0.4664], ["Sn", "4i", 0.3739, 0, 0.9235], ["Sn", "4i", 0.4793, 0, 0.766]], "relaxed_in": "r²SCAN", "starting_structure": "a calculated one from the Alexandria database"}, "ground_state": {"method": "r²SCAN", "program": "dft", "energy_above_hull_meV_per_atom": 20, "magnetic_order": "none"}, "notes_on_the_results": {"notes": ["The plasma frequency is 2.76 eV along a, 2.67 along b and 1.90 normal to the ab plane, with a root mean square of 2.47. On their own k-mesh, these sums have 0.62 states per eV and atom at the Fermi level.", "The resistivity times λ is 20.3 × 10⁻¹⁶ Ω m² along a, 26.4 along b and 43.8 normal to the ab plane, with a harmonic mean of 27.3."]}, "run_times": {"this_property": ["r²SCAN single point with band energies, 7 runs (14 atoms, 144 k-points): from 17 s (bands at 82 k-points) to 64 s (bands at 481 k-points) on 16 vCPUs (AMD EPYC), summing to 4.9 min.", "BoltzTraP2, band interpolation and Boltzmann transport, 4 runs (14 atoms, 8 bands): from 3 s (82 irreducible k-points) to 8 s (1,256 irreducible k-points) on 4 vCPUs (AMD EPYC), summing to 18 s.", "Together these used 80 vCPU-minutes."]}}